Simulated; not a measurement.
{"formula": "La4MnOSe6", "space_group": "P6_3mc", "property": "band gap", "method": {"name": "HSE06, without phonons or spin–orbit coupling", "program": "dft", "known_error": "In our tests on eight chalcogenides of divalent manganese, HSE06 missed the measured gap by 0.3 eV on average, and was about 1 eV too narrow in the one oxide."}, "notes": ["HSE06's band edges were sought on its k-mesh, at points where the ground state's bands lie at or near their edges, and where its own levels pointed to a narrower gap. So a place that symmetry doesn't fix is usually taken from those bands, and is only rough.", "Excitations within a partly filled d shell can absorb light far below this gap.", "Coordinates of k are in the reciprocal axes of the conventional cell.", "The remaining notes are on the crystal's structure and ground state.", "r²SCAN can choose the wrong magnetic order, or give one to a crystal that really has none."], "structure": {"cell": {"a": 9.814, "c": 7.114}, "sites": [["La", "2b", "1/3", "2/3", 0], ["La", "6c", 0.1999, 0.8001, 0.4524], ["Mn", "2a", 0, 0, 0.2789], ["O", "2b", "1/3", "2/3", 0.3362], ["Se", "6c", 0.1247, 0.8753, 0.0552], ["Se", "6c", 0.47, 0.53, 0.7373]], "relaxed_in": "r²SCAN", "starting_structure": "a measured one from the Crystallography Open Database"}, "values": {"band_gap_eV": 2.78, "gap_type": "indirect", "valence_top_at": "A", "conduction_bottom_at": "H", "least_direct_gap_eV": 2.94, "least_direct_gap_at": "near k = (0.33, 0, 0.33)"}, "ground_state": {"method": "r²SCAN", "program": "dft", "energy_above_hull_meV_per_atom": 5, "band_gap_eV": 1.94, "magnetic_order": "antiferromagnetic"}, "run_times": {"this_property": ["HSE06 single point with band energies (24 atoms, 3×3×3 k-mesh, bands at 5 k-points, spin-polarised): 2.8 min on 32 vCPUs (AMD EPYC)."]}}